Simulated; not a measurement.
{"formula": "La4Bi2TeSe", "space_group": "P2/m", "property": "Bader charges", "method": {"name": "r²SCAN+rVV10, with Bader's analysis of the density", "program": "our DFT code", "known_error": "In our tests on over 100 crystals, our DFT code's and VASP's mean charges of an element differed by 0.01 e in the median, and by about 0.3 e at most, in perchlorates, where our DFT code's match a calculation with all the electrons."}, "notes": ["A Bader charge is not an oxidation state: in a salt it's usually smaller, and in an alloy it also counts how the atoms share the space.", "Our own script averages the atoms' charges, and gives any maximum of the density on a bond between two like atoms of a non-metal or metalloid to those atoms.", "Electrons between the atoms, as in an electride, count as an atom's unless the density has a maximum there.", "The values leave out spin–orbit coupling."], "structure": {"cell": {"a": 7.861, "b": 4.578, "c": 7.936, "beta": 109.59}, "sites": [["La", "2m", 0.2552, 0, 0.7437], ["La", "2n", 0.2601, 0.5, 0.2608], ["Bi", "1a", 0, 0, 0], ["Bi", "1f", 0, 0.5, 0.5], ["Te", "1e", 0.5, 0.5, 0], ["Se", "1g", 0.5, 0, 0.5]], "relaxed_in": "r²SCAN+rVV10", "starting_structure": "a calculated one from the Alexandria database"}, "values": {"mean_charges_e": {"La": 1.54, "Bi": -1.61, "Te": -1.44, "Se": -1.49}, "mean_basin_volumes_Å3": {"La": 24.8, "Bi": 45.5, "Te": 42.6, "Se": 36.3}}, "ground_state": {"method": "r²SCAN+rVV10", "program": "our DFT code", "energy_above_hull_meV_per_atom": 31, "magnetic_order": "none"}, "run_times": {"this_property": ["Our DFT code, r²SCAN+rVV10 single point with Bader charges (8 atoms, 336 k-points): 20 s on 16 vCPUs (AMD EPYC)."]}}